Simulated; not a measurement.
{"formula": "RbBaCuCl4", "space_group": "P2_1/m", "property": "spin–orbit splittings at the band edges", "method": {"name": "r²SCAN with spin–orbit coupling", "program": "dft", "known_error": "In our tests on 11 semiconductors with no atom heavier than tellurium, r²SCAN's split-off energies were typically 5% under the measured ones (in Carrier and Wei, arXiv:cond-mat/0403409), while its gaps are usually too narrow, and its spin splittings have had only one test against measurement (Sakano et al., arXiv:1205.3005)."}, "notes": ["The bands, and so the gap, were made self-consistent with spin–orbit coupling, with no atom moved.", "The crystal has an inversion, which with time reversal keeps every level twofold, so no band's spins are split.", "Coordinates of k are in the reciprocal axes of the conventional cell.", "The remaining notes are on the crystal's structure and ground state.", "r²SCAN binds monovalent Cu in halides too weakly against divalent Cu and the metal, by 0.3 to 0.5 eV for each Cu atom in our tests against measurement. So it makes the real CuCl, CuBr and CuI unstable, and halides with less Cu too stable.", "r²SCAN+rVV10 puts Cu's and Ag's filled d levels too high, so such a compound's gap is typically 1 to 2 eV too narrow, and can close."], "structure": {"cell": {"a": 6.705, "b": 6.836, "c": 9.022, "beta": 109.51}, "sites": [["Rb", "2e", 0.2368, 0.25, 0.4337], ["Ba", "2e", 0.2663, 0.25, 0.946], ["Cu", "2e", 0.72, 0.25, 0.8034], ["Cl", "2e", 0.8926, 0.25, 0.0725], ["Cl", "2e", 0.9003, 0.25, 0.6333], ["Cl", "4f", 0.4797, 0.5071, 0.7587]], "relaxed_in": "r²SCAN+rVV10", "starting_structure": "a calculated one from the Alexandria database"}, "values": {"r²SCAN_gap_without_the_coupling_eV": 3.16, "r²SCAN_gap_with_the_coupling_eV": 3.15, "valence_top_at": "near k = (0.46, 0, 0.08)", "conduction_bottom_at": "Γ", "valence_spin_splitting_meV": 0, "valence_spin_splitting_coefficient_α_eV_Å": 0, "conduction_spin_splitting_meV": 0, "conduction_spin_splitting_coefficient_α_eV_Å": 0}, "ground_state": {"method": "r²SCAN+rVV10", "program": "dft", "energy_above_hull_meV_per_atom": 29, "magnetic_order": "none"}, "notes_on_the_results": {"notes": ["Without the coupling, neither edge is a threefold level that lies clear of the other bands, so no split-off energy is given."]}, "run_times": {"this_property": ["r²SCAN single point, 2 runs (14 atoms): 19 s (24 k-points) and 33 s (96 k-points) on 4 vCPUs (Intel Xeon).", "r²SCAN single point with band energies (14 atoms, 24 k-points, bands at 85 k-points): 16 s on 16 vCPUs (Intel Xeon).", "r²SCAN single point with band energies (14 atoms, 24 k-points, bands at 27 k-points): 28 s on 4 vCPUs (Intel Xeon).", "r²SCAN+SOC single point with band energies (14 atoms, 24 k-points, with a search for the band edges over many further k-points): 9 s on 16 vCPUs (AMD EPYC).", "Together these used 12 vCPU-minutes."]}}